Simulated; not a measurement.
{"property": "core-level binding energies and their shifts (XPS)", "surface": "AlN(0001), with three F for every four top Al atoms", "species": "HBr (hydrogen bromide), adsorbed whole. Its Br is bonded to 1 Al of the surface. It donates 1 hydrogen bond. Within the slab 4 Al–F bonds opened and 1 Al–F bond formed.", "structure_from": "r²SCAN+rVV10 in our DFT code relaxed it, after a search with a learned potential. It's the lowest structure found in which the adsorbate stays whole, but the search also met a lower product of a reaction. In that functional it lies at -1.13 eV from the clean slab and the free adsorbate.", "series": ["Core levels after adsorption of the hydrogen halides on AlN(0001), with three F for every four top Al atoms, changing the halogen", "Core levels after adsorption of HBr on F-ended (0001) faces of semiconductors, changing the compound", "Core levels after adsorption of HBr on AlN(0001), changing how the surface is ended"], "slab": "The slab was cut from the bulk crystal, with 4 bilayers, and H on three in four of the back's N atoms, which fills its bands. The lowest 2 bilayers and those H are held. The top's arrangement is the lowest in DFT of several that annealing with the learned potential PET-MAD-S proposed. Here its cell has 48 N, 48 Al, 10 H, 9 F and Br in all, on 1.00 nm², which makes 1.00 of the added species per nm². The slab is undoped, so the field of the crystal's spontaneous polarisation isn't screened by carriers. Its lowest empty level lies at its back, which narrows its gap and can take an adsorbate's electron. In the pattern that was calculated for this cell, two F in three lean into uneven bridges.", "definition": "A binding energy is the energy that takes one electron out of that atom's core shell, with the other electrons relaxed and the nuclei held, as in the main line of an X-ray photoelectron spectrum (XPS). It counts from the clean face's vacuum level, with the substrate's own lines held where they are on the clean face, as spectra are aligned in practice. A measured spectrum counts from the sample's Fermi level, and so lies several eV lower, so it's the distances between the lines here, the substrate's included, that compare with one. A shift is this line less the other, so that a positive one is a higher binding energy. Its initial-state part is the change in the depth of the shell's Kohn–Sham level without a hole, and its final-state part is the rest, which is negative where the hole is better screened. Satellites, multiplets and vibrations are left out.", "method": "Plane-wave PAW DFT in VASP 6.6.1, in r²SCAN, HSE06 and PBEsol, all on that one structure, with a cutoff of 450 eV, real-space projectors, Gaussian smearing of 0.05 eV, the Γ point, and the Coulomb kernel cut off across the vacuum. The PAW files are N_GW, Al_GW, H, F and Br_GW. Each energy is the difference of two self-consistent total energies, with and without the hole (ΔSCF). The hole is spherical and has no spin, and the rest of the core is frozen. The runs have no spin. The electron leaves the slab. Our own classical correction turns the thin slab, with a hole in every cell, into a thick solid with one hole. It treats the hole as a charge in a layered dielectric (after Komsa and Pasquarello, Phys. Rev. Lett. 110, 095505, 2013), whose permittivity is the slab's own answer to a field in r²SCAN. With a hole the bands' fillings are held, with few or no empty bands, so VASP's warnings of too few bands and of their order are expected. The energy is minimised until a step gains under 3 meV, or for at most 16 steps (twice, if those still gain over 30), in PBEsol from the ground state's orbitals, and then in each other functional from the last one's. That aims at the state which grows out of the ground state, though where the hole pulls an empty level down, electrons can drift into it. Charges are Bader's, from critic2, and count the hole's own. They're only a rough guide to a shift, since a hole makes its atom's basin swell, and the border between two atoms of one element moves easily. So a species' gain of Bader electrons overstates what the hole draws from the slab, most of all where its atom is bonded to the surface. A bond here is a distance within about 0.4 Å of the sum of two covalent radii.", "scale": "The calculation gives only differences, so each functional is made to match one measured line of each element, which no shift depends on: Br 3d5/2 at 77.36 eV in HBr gas (as given by Beach, 1985); Al 2p3/2 at 72.7 eV from the Fermi level in aluminium (as given by Preobrajenski et al., 2021), with HSE06 made to match r²SCAN on AlCl3 gas instead; F 1s at 694.31 eV in HF gas (as given by Beach, 1985); N 1s at 405.52 eV in NH3 gas (as given by Jana and Herbert, 2023). ", "known_errors": "Our lab check was on OH, water and small molecules on oxides, half of them on TiO₂. r²SCAN missed 14 measured shifts between two lines of one element in one sample by 0.30 eV on average, or 11% of their mean size (HSE06 by 0.31 eV and PBEsol by 0.29 eV), and by 1.1 at most, and had the right sign in 14 of the 14 of 0.2 eV or more. It missed 4 distances between lines of unlike elements by 0.34 eV on average, or 0.16% (HSE06 by 0.26 eV and PBEsol by 0.53 eV), and by 0.5 at most. That met our own marks. It had no case like this one, with such a species on this sort of substrate, so these values' errors may be larger. The scale of Al is set in a metallic crystal, and carries over to other materials less well. On such scales r²SCAN's binding energies of gases were off from measurements by -0.1 to +0.1 eV for Sn, -1.2 to -0.3 eV for Ti, -1.1 to -0.3 eV for Cr, +0.3 to +0.4 eV for Fe and +0.2 to +0.9 eV for Co (at most 0.3%), and no other element was tested. A distance between such a line and another element's has that error too, and shifts between like compounds should be surer. On the molecules by which we chose the PAW files, r²SCAN's shifts differed on average from those of all-electron PySCF, whose whole core relaxes, by 0.08 eV for Br (3%; 4 molecules; 0.01 eV in the final-state part alone), 0.15 eV for Al (6%; 6 molecules; 0.09 eV in the final-state part alone), 0.03 eV for F (3%; 8 molecules; 0.01 eV in the final-state part alone) and 0.04 eV for N (1%; 8 molecules; 0.02 eV in the final-state part alone). In tests on a few insulators and semiconductors, a line moved by 0.03 eV on average and 0.16 at most with the holes twice as far apart, at the same coverage (21 holes, in PBEsol); by 0.03 eV on average and 0.10 at most with a thicker slab (9 holes, in PBEsol); by 0.01 eV on average and 0.08 at most with a finer k-mesh (15 holes, in PBEsol); by 0.03 eV on average and 0.13 at most with a cutoff of 600 eV and exact projectors (9 holes, in r²SCAN). Between our thin slabs of one compound, the distance of the substrate's own lines from each other varies by up to about 0.4 eV (0.7 in SrTiO₃). No shift of a surface species from a free molecule was checked against measurements, and such a one also has the error of the face's vacuum level. The lines are for this coverage, and include the field of the species in the other cells. In three PBEsol tests outside metals, a quarter of the coverage moved a line by 0.14 to 0.37 eV, or 14 to 27% of the species' change to the vacuum level. A line also depends on its structure: bonds 0.02 Å shorter moved one molecule's Hf 4f by 0.22 eV.", "substrate": {"about": "Its own lines are of a hole on one atom near the clean slab's middle, which is only 5 Å under its outermost atoms, moved by their initial-state shifts to the mean of that element's atoms there.", "doubt": "This polar slab has a field of its own, which tilted the inner levels by about 0.38 eV a bilayer in a PBEsol test of one ending. That lowers the top's lines against the substrate's own by roughly 0.55 eV, which isn't taken out, and can be most of a shift.", "binding_energy_eV": {"Al 2p3/2": {"r²SCAN": 80.04, "HSE06": 80.06, "PBEsol": 79.88}, "N 1s": {"r²SCAN": 403.33, "HSE06": 403.48, "PBEsol": 403.47}}, "standard_deviation_of_those_atoms'_levels_in_r²SCAN_eV": {"Al": 0.25, "N": 0.09}, "electronic_permittivity_in_the_slab's_middle_in_r²SCAN": 4.3, "change_of_the_vacuum_level_from_the_clean_face's_in_r²SCAN_eV": 0.61}, "lines": [{"line": "Br 3d5/2", "atom": "Br1", "which_is": "Br in HBr, bonded to H, and to Al of the surface", "atoms_like_it_with_itself": 1, "bond_lengths_ang": {"H": [1.5], "surface Al": [2.46]}, "hydrogen_bonds": ["donated to F, 1.54 Å from the H"], "height_over_the_clean_face's_outermost_heavy_atom_ang": 0.7, "binding_energy_eV": {"r²SCAN": 76.84, "HSE06": 76.9, "PBEsol": 76.78}, "shifts": [{"from": "free HBr's Br bonded to H", "eV": {"r²SCAN": -0.52, "HSE06": -0.46, "PBEsol": -0.58}, "initial-state_part_in_r²SCAN_eV": 1.41, "final-state_part_in_r²SCAN_eV": -1.93}], "in_r²SCAN": {"bader_charge_without_and_with_the_hole_e": [-0.34, 0.25], "species'_gain_of_bader_electrons_with_the_hole": 0.22, "correction_for_the_hole's_images_already_included_eV": 3.33}}, {"line": "Al 2p3/2", "atom": "Al2", "which_is": "surface Al bonded to 3 N, and to Br of the species", "atoms_like_it_with_itself": 1, "bond_lengths_ang": {"N": [1.86, 1.87, 1.89], "species Br": [2.46]}, "height_over_the_clean_face's_outermost_heavy_atom_ang": -1.8, "binding_energy_eV": {"r²SCAN": 80.33, "HSE06": 80.36, "PBEsol": 80.14}, "shifts": [{"from": "the substrate's own line", "eV": {"r²SCAN": 0.29, "HSE06": 0.3, "PBEsol": 0.27}, "initial-state_part_in_r²SCAN_eV": 0.21, "final-state_part_in_r²SCAN_eV": 0.08}], "in_r²SCAN": {"bader_charge_without_and_with_the_hole_e": [2.38, 2.54], "correction_for_the_hole's_images_already_included_eV": 3.04}}, {"line": "F 1s", "atom": "F3", "which_is": "surface F bonded to Al", "atoms_like_it_with_itself": 3, "bond_lengths_ang": {"Al": [1.66]}, "height_over_the_clean_face's_outermost_heavy_atom_ang": -0.1, "binding_energy_eV": {"r²SCAN": 690.31, "HSE06": 690.26, "PBEsol": 690.3}, "in_r²SCAN": {"bader_charge_without_and_with_the_hole_e": [-0.85, -0.01], "range_of_the_like_atoms'_initial-state_shifts_from_this_one_eV": [-0.19, 0.31], "correction_for_the_hole's_images_already_included_eV": 3.21}}, {"line": "F 1s", "atom": "F4", "which_is": "surface F bonded to Al", "atoms_like_it_with_itself": 1, "bond_lengths_ang": {"Al": [1.71]}, "hydrogen_bonds": ["accepted from Br, 1.54 Å from the H"], "height_over_the_clean_face's_outermost_heavy_atom_ang": -0.1, "binding_energy_eV": {"r²SCAN": 691.38, "HSE06": 691.3, "PBEsol": 691.35}, "in_r²SCAN": {"bader_charge_without_and_with_the_hole_e": [-0.83, -0.03], "correction_for_the_hole's_images_already_included_eV": 3.21}}, {"line": "Al 2p3/2", "atom": "Al5", "which_is": "surface Al bonded to F and 3 N", "atoms_like_it_with_itself": 1, "bond_lengths_ang": {"F": [1.65], "N": [1.91, 1.92, 1.92]}, "height_over_the_clean_face's_outermost_heavy_atom_ang": -1.7, "binding_energy_eV": {"r²SCAN": 79.72, "HSE06": 79.74, "PBEsol": 79.55}, "shifts": [{"from": "the substrate's own line", "eV": {"r²SCAN": -0.32, "HSE06": -0.32, "PBEsol": -0.33}, "initial-state_part_in_r²SCAN_eV": -0.73, "final-state_part_in_r²SCAN_eV": 0.41}], "in_r²SCAN": {"bader_charge_without_and_with_the_hole_e": [2.43, 2.78], "correction_for_the_hole's_images_already_included_eV": 3.0}}, {"line": "Al 2p3/2", "atom": "Al6", "which_is": "surface Al bonded to 3 N and F", "atoms_like_it_with_itself": 2, "bond_lengths_ang": {"N": [1.87, 1.87, 1.91], "F": [1.92]}, "height_over_the_clean_face's_outermost_heavy_atom_ang": -1.8, "binding_energy_eV": {"r²SCAN": 80.94, "HSE06": 80.99, "PBEsol": 80.73}, "shifts": [{"from": "the substrate's own line", "eV": {"r²SCAN": 0.9, "HSE06": 0.93, "PBEsol": 0.86}, "initial-state_part_in_r²SCAN_eV": 0.61, "final-state_part_in_r²SCAN_eV": 0.29}], "in_r²SCAN": {"bader_charge_without_and_with_the_hole_e": [2.42, 2.68], "range_of_the_like_atoms'_initial-state_shifts_from_this_one_eV": [0.0, 0.13], "correction_for_the_hole's_images_already_included_eV": 2.96}}], "agreement_of_the_functionals": {"shifts_whose_sign_they_agree_on": 4, "shifts_whose_sign_they_disagree_on": 0, "their_mean_span": "0.06 eV, or 12% of the shifts' mean size"}, "clean_face's_top_atoms'_binding_energies_in_r²SCAN_eV": ["F bonded to Al, 0.0 Å deep: 690.78", "Al bonded to 3 N and 2 F, 1.7 Å deep: 81.33", "F bonded to 2 Al, 0.5 Å deep: 692.13", "Al bonded to F and 3 N, 1.7 Å deep: 80.08", "Al bonded to F and 3 N, 1.8 Å deep: 80.69"], "structure": {"about": "In Å, with z along the outward normal. The atoms with lines are numbered, and the rest of the species and the slab's nearest atoms follow.", "cell_ang": [[10.752, 0.0, 0.0], [-5.376, 9.311, 0.0], [0.0, 0.0, 22.0]], "atoms": ["Br1 0.00 0.00 0.00", "Al2 0.12 0.07 -2.46", "F3 -0.36 3.18 -0.76", "F4 -2.45 -1.56 -0.79", "Al5 -2.59 1.66 -2.35", "Al6 -2.75 -4.51 -2.46", "H -1.25 -0.82 -0.17", "F -2.69 1.51 -0.71", "Al 0.06 3.18 -2.37", "Al -2.58 -1.41 -2.49", "N -0.79 -1.44 -3.04", "N -0.79 1.61 -3.02", "N -3.51 -6.14 -2.99", "N -3.45 -2.92 -3.16", "N 1.95 -0.01 -2.93", "N -3.49 0.13 -3.03", "N -0.91 -4.56 -2.96", "N -3.46 3.28 -2.92", "F -4.12 -4.09 -1.18", "F 0.29 -2.99 -0.80", "Al -5.17 -3.10 -2.45", "N -6.16 -4.57 -3.06", "Al 1.92 0.07 -4.86", "Al -3.50 -6.13 -4.89", "Al -3.47 -2.99 -4.98", "Al -0.79 -1.46 -4.92", "Al -0.80 1.64 -4.90", "N 0.13 0.09 -5.51", "N -2.60 -4.58 -5.53", "Al -3.48 3.21 -4.85", "Al -0.83 -4.57 -4.87"]}, "run_times": ["the ground state of a slab in VASP, in PBEsol and then r²SCAN and then HSE06, with its answer to a field (116 atoms): 464 s on 16 vCPUs (AMD EPYC).", "a core hole of a slab in VASP, in PBEsol and then r²SCAN and then HSE06, 6 runs (116 atoms): 312 to 504 s each on 16 vCPUs (AMD EPYC, Intel Xeon)."]}